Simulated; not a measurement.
{"series": "Zr(CH3O)(CH3)*, on the clean faces of conductors", "what_changes": "the face", "about": "These values are gathered from the members' own records, and the series may have further members that aren't given here. A pair of members is compared in the methods that have both. The methods disagree on it if two put it in opposite orders, each by more than any stated margin, and it's otherwise too close to tell if one is within that margin. Signs are counted likewise. A percentage is null where the mean size is within the margin. Agreement between methods doesn't show that they're right.", "quantities": [{"quantity": "the energy of Zr(solid) + 2 CH4(g) + H2O(g) → Zr(CH3O)(CH3)* + 2 H2(g), in eV", "methods_and_checks": ["Plane-wave PAW DFT. rev-vdW-DF2 made the structures and vibrations, from starts that learned potentials proposed, and r²SCAN+rVV10, optB88-vdW and RPBE are single points on those structures. optB88-vdW is close kin to rev-vdW-DF2, so their agreement shows little, and RPBE has no dispersion, so it binds large fragments too weakly. A star marks what is adsorbed. Each fragment is alone in its cell on a clean face, where a film that grows is crowded and rough. Energies are electronic, with no zero-point energy unless they say so. Against 9 binding energies of H, O and small molecules on Ru, Rh and Ir, derived from measurements, the mean absolute error was 0.33 eV (29% of the mean size) in rev-vdW-DF2, 0.49 (43%) in r²SCAN+rVV10, 0.33 (29%) in optB88-vdW and 0.29 (25%) in RPBE. In rev-vdW-DF2, all of them were too strong. RPBE's error is mostly that of NH₃ and two alkanes, which it binds too weakly or not at all. In rev-vdW-DF2, 7 differences between them of over 0.2 eV (0.61 on average) were 25% off, and 100% had the right sign. So rev-vdW-DF2 missed our pass mark (0.2 eV and 25%, with differences under 50% off and 85% right in sign). Trends between faces are barely tested. No measured case had a halogen, a precursor or a large ligand, or was on Mo or a compound. In all 26 whole reactions that were checked against tabulated enthalpies (of metal halides, carbonyls and RuO₄), all four methods put the way from the gaseous precursor to the film too far uphill, by a mean 1.6 to 1.9 eV a molecule (47% to 57% of the mean size). Their spread doesn't show this error, and how it's shared among the steps is unknown."], "members": [{"member": "D0₂₃-ZrAl₃(110)", "rev-vdW-DF2": -0.59, "r²SCAN+rVV10": -0.7, "optB88-vdW": -0.7, "RPBE": 0.07}, {"member": "ZrSi₂(021)", "rev-vdW-DF2": -0.94, "r²SCAN+rVV10": -1.03, "optB88-vdW": -1.02, "RPBE": -0.06}], "agreement": {"margin": 0.05, "all methods but RPBE": {"on_each_member's_sign": {"agree": 2, "disagree": 0}, "on_each_pair's_order": {"agree": 1, "disagree": 0}}, "all methods": {"on_each_member's_sign": {"agree": 1, "disagree": 1}, "on_each_pair's_order": {"agree": 1, "disagree": 0}}, "r²SCAN+rVV10 against rev-vdW-DF2": {"on_each_member's_sign": {"agree": 2, "disagree": 0}, "on_each_pair's_order": {"agree": 1, "disagree": 0}, "mean_difference": -0.1, "mean_absolute_difference_as_percent_of_the_mean_size": 13.1, "mean_absolute_difference_in_changes_between_members_as_percent_of_their_mean_size": 5.7}, "optB88-vdW against rev-vdW-DF2": {"on_each_member's_sign": {"agree": 2, "disagree": 0}, "on_each_pair's_order": {"agree": 1, "disagree": 0}, "mean_difference": -0.095, "mean_absolute_difference_as_percent_of_the_mean_size": 12.4, "mean_absolute_difference_in_changes_between_members_as_percent_of_their_mean_size": 8.6}, "RPBE against rev-vdW-DF2": {"on_each_member's_sign": {"agree": 1, "disagree": 1}, "on_each_pair's_order": {"agree": 1, "disagree": 0}, "mean_difference": 0.77, "mean_absolute_difference_as_percent_of_the_mean_size": 100.7, "mean_absolute_difference_in_changes_between_members_as_percent_of_their_mean_size": 62.9}}}]}